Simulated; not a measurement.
{"formula": "Fe2Rh2Pt5", "space_group": "Fmmm", "property": "plasma frequency and Fermi velocity", "method": {"name": "r²SCAN", "program": "The DFT code and BoltzTraP2 26.3.1", "known_error": "In our tests on 28 metals, its plasma frequencies missed the measured ones by 13% in the median and were mostly too high, most of all in the magnets Fe and FeSn, at 1.7 and 2.6 times the measured."}, "notes": ["BoltzTraP2 interpolated the bands from 1781 irreducible k-points. The sums over the Fermi surface are at 300 K, without spin–orbit coupling. The plasma frequency is Drude's, unscreened. All electrons are taken to have one mean free path λ, which isn't calculated. Correlations that make electrons heavier are left out.", "These are the figures of the magnetic order that is given, and can change much with that order.", "The remaining notes are on the crystal's structure and ground state.", "r²SCAN puts the magnetic metals Cr, Fe and Co too low in energy beside many of their compounds, so one that has been made can seem unstable, most of all where that element is among its competing phases.", "r²SCAN can give a metal moments that are too large, or that the real one lacks, and can choose the wrong order."], "values": {"plasma_frequency_eV": 5.37, "rms_fermi_velocity_1e5_m_per_s": 4.75, "resistivity_times_mean_free_path_1e-16_ohm_m2": 9.22, "lowest_plasma_frequency_eV": 4.72, "highest_plasma_frequency_eV": 5.85, "resistivity_times_mean_free_path_along_best_axis_1e-16_ohm_m2": 7.71, "resistivity_times_mean_free_path_along_worst_axis_1e-16_ohm_m2": 11.7, "spin_polarisation_of_current_percent": 34}, "structure": {"cell": {"a": 3.904, "b": 11.352, "c": 11.727}, "sites": [["Fe", "8i", 0, 0, 0.341], ["Rh", "8h", 0, 0.3337, 0], ["Pt", "4a", 0, 0, 0], ["Pt", "16m", 0, 0.159, 0.1687]], "relaxed_in": "r²SCAN", "starting_structure": "a calculated one from the Alexandria database"}, "ground_state": {"method": "r²SCAN", "program": "dft", "energy_above_hull_meV_per_atom": 27, "magnetic_order": "ferromagnetic"}, "notes_on_the_results": {"notes": ["The plasma frequency is 5.85 eV along a, 5.49 along c and 4.72 along b, with a root mean square of 5.37.", "The resistivity times λ is 7.71 × 10⁻¹⁶ Ω m² along a, 9.09 along c and 11.7 along b, with a harmonic mean of 9.22.", "The mean plasma frequency is 4.40 eV for the majority spin and 3.09 eV for the minority spin, which add in squares. In these sums the two spins have 0.31 and 0.39 states per eV and atom, with root-mean-square velocities of 5.86 and 3.65 × 10⁵ m/s. With one relaxation time, the current's spin polarisation is 34%, in favour of the majority spin."]}, "run_times": {"this_property": ["r²SCAN single point with band energies, 12 runs (9 atoms, 1,296 k-points, spin-polarised): from 25 s (bands at 121 k-points) to 46 s (bands at 356 k-points) on 16 vCPUs (AMD EPYC), summing to 7.4 min.", "BoltzTraP2, band interpolation and Boltzmann transport, 4 runs (9 atoms, 16 bands): from 20 s (121 irreducible k-points) to 39 s (1,781 irreducible k-points) on 4 vCPUs (Intel Xeon), summing to 1.8 min.", "Together these used 2.1 vCPU-hours."]}}